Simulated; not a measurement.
{"material": "amorphous Hf₀.₆La₀.₄O₁.₈ on GaN", "family": "amorphous insulators on GaN and silicon carbide", "design": {"channel": "GaN", "host": "Hf", "guest": "La", "share": 0.4, "nitrogen": 0}, "what": "one periodic stack of amorphous Hf₀.₆La₀.₄O₁.₈ and GaN(0001), with two interfaces", "formula": "Ga120Hf21La14H18N120O72", "method": "Quenched from the melt with the learned potential PET-MAD, and partly relaxed in r²SCAN with the channel's inner planes held. The barriers use this stack's line-up, HSE06 edges for the channel, and dielectric-dependent PBE0 edges for the vibrating glass. The channel is two mirrored halves, whose backs are capped with hydrogen and face each other across a gap.", "check_against_measurements": {"summary": "Barriers for holes were compared with 18 photoemission values from three groups, mostly of simple oxides on GaN. A change of insulator within one group's values was 0.63 eV off, against 1.03 eV for predicting no change, but among the metal oxides alone it was hardly better than predicting no change. Barriers for electrons failed the same check (1.6 eV off, no better than no change), and oxynitrides, the interface's own dipole and the other properties are unchecked.", "properties": {"barrier for holes": {"bar": "missed, with an error in a change of 0.63 eV, where 0.5 was allowed and predicting no change gives 1.03", "least_change_taken_as_resolved": "0.65 eV"}}, "failed": {"barrier for electrons": "an error in a change of 1.63 eV, against a bar of 0.50 and 1.60 for predicting no change"}}, "known_limit": "Against 12 measured cases on GaN and SiC, ten of this method's conduction edges were within about 0.8 eV, as often high as low. MgO's was about 3 eV too low, and that of an oxide of Al and Ti 1.5 eV too high. So a change in the barrier for electrons between insulators was no better than predicting none.", "caveats": ["By our own rule, a cell is partly crystallised if its cations' strongest Bragg peak is over half a perfect crystal's. Glassy ones have 0.15 to 0.4 of it, and some lie between.", "The hybrid's gaps of these glasses can miss those of real films by about 2 eV either way. Silica's is 9.9 eV against a measured 8.9 (Afanas'ev and Stesmans, 2000), and MgO's barriers on GaN are 2.3 eV for holes and 0.1 for electrons, against a measured 1.2 and 2.8 (Supardan and colleagues, 2019)."], "against_photoemission": "This very pair wasn't compared. In the check's HfO₂ on GaN, the barrier for holes is 0.31 eV above the median of 2 series of measurements (whose values span 1.3 eV). This design may miss by another amount.", "quench_ps": 13.8, "partly_crystallised": false, "strongest_bragg_peak_of_the_cations": 0.254, "barriers_ev": {"electrons": 1.731, "holes": 0.947}, "r2scan_gap_at_one_k_point_ev": 2.359, "largest_force_left_ev_angstrom": 0.113, "structure_from_learned_potential": {"lattice_angstrom": [[9.567, 5.524, 0.0], [-9.567, 5.524, 0.0], [0.0, 0.0, 45.445]], "sites_fractional": [["Ga", 0.0045, 0.4995, 0.6171], ["Ga", 0.1703, 0.831, 0.6186], ["Ga", 0.0082, 0.9973, 0.6171], ["Ga", 0.1722, 0.3338, 0.6196], ["Ga", 0.3422, 0.6665, 0.6172], ["Ga", 0.3397, 0.1687, 0.6184], ["Ga", 0.507, 0.5022, 0.6169], ["Ga", 0.6713, 0.8325, 0.6135], ["Ga", 0.5039, 0.9981, 0.6158], ["Ga", 0.6748, 0.3334, 0.6156], ["Ga", 0.8373, 0.6636, 0.6176], ["Ga", 0.8358, 0.1591, 0.6173], ["N", 0.174, 0.6669, 0.6039], ["N", 0.3345, 0.0001, 0.6041], ["N", 0.1727, 0.1678, 0.6046], ["N", 0.3367, 0.4982, 0.6036], ["N", 0.504, 0.8332, 0.6019], ["N", 0.5046, 0.3336, 0.6035], ["N", 0.6724, 0.6646, 0.6025], ["N", 0.842, 0.998, 0.6022], ["N", 0.672, 0.1628, 0.6026], ["N", 0.8394, 0.4997, 0.6023], ["N", 0.0056, 0.8307, 0.6035], ["N", 0.0038, 0.3301, 0.6047], ["Ga", 0.1677, 0.6671, 0.5606], ["Ga", 0.3327, 1.0, 0.5606], ["Ga", 0.1676, 0.1672, 0.5608], ["Ga", 0.3333, 0.4995, 0.5605], ["Ga", 0.4998, 0.8332, 0.5594], ["Ga", 0.5002, 0.3332, 0.5603], ["Ga", 0.6676, 0.6657, 0.5597], ["Ga", 0.835, 0.0004, 0.5597], ["Ga", 0.6676, 0.166, 0.5599], ["Ga", 0.8343, 0.5003, 0.5599], ["Ga", 0.0008, 0.8328, 0.5605], ["Ga", 0.0007, 0.3329, 0.5609], ["N", 0.0, 0.5, 0.5462], ["N", 0.1667, 0.8333, 0.5462], ["N", 0.0, 0.0, 0.5462], ["N", 0.1667, 0.3333, 0.5462], ["N", 0.3333, 0.6667, 0.5462], ["N", 0.3333, 0.1667, 0.5462], ["N", 0.5, 0.5, 0.5462], ["N", 0.6667, 0.8333, 0.5462], ["N", 0.5, 0.0, 0.5462], ["N", 0.6667, 0.3333, 0.5462], ["N", 0.8333, 0.6667, 0.5462], ["N", 0.8333, 0.1667, 0.5462], ["Ga", 0.0, 0.5, 0.5031], ["Ga", 0.1667, 0.8333, 0.5031], ["Ga", 0.0, 0.0, 0.5031], ["Ga", 0.1667, 0.3333, 0.5031], ["Ga", 0.3333, 0.6667, 0.5031], ["Ga", 0.3333, 0.1667, 0.5031], ["Ga", 0.5, 0.5, 0.5031], ["Ga", 0.6667, 0.8333, 0.5031], ["Ga", 0.5, 0.0, 0.5031], ["Ga", 0.6667, 0.3333, 0.5031], ["Ga", 0.8333, 0.6667, 0.5031], ["Ga", 0.8333, 0.1667, 0.5031], ["N", 0.1667, 0.6667, 0.489], ["N", 0.3333, 1.0, 0.489], ["N", 0.1667, 0.1667, 0.489], ["N", 0.3333, 0.5, 0.489], ["N", 0.5, 0.8333, 0.489], ["N", 0.5, 0.3333, 0.489], ["N", 0.6667, 0.6667, 0.489], ["N", 0.8333, 1.0, 0.489], ["N", 0.6667, 0.1667, 0.489], ["N", 0.8333, 0.5, 0.489], ["N", 0.0, 0.8333, 0.489], ["N", 1.0, 0.3333, 0.489], ["Ga", 0.1667, 0.6667, 0.4459], ["Ga", 0.3333, 1.0, 0.4459], ["Ga", 0.1667, 0.1667, 0.4459], ["Ga", 0.3333, 0.5, 0.4459], ["Ga", 0.5, 0.8333, 0.4459], ["Ga", 0.5, 0.3333, 0.4459], ["Ga", 0.6667, 0.6667, 0.4459], ["Ga", 0.8333, 1.0, 0.4459], ["Ga", 0.6667, 0.1667, 0.4459], ["Ga", 0.8333, 0.5, 0.4459], ["Ga", 0.0, 0.8333, 0.4459], ["Ga", 1.0, 0.3333, 0.4459], ["N", 0.0, 0.5, 0.4319], ["N", 0.1667, 0.8333, 0.4319], ["N", 0.0, 0.0, 0.4319], ["N", 0.1667, 0.3333, 0.4319], ["N", 0.3333, 0.6667, 0.4319], ["N", 0.3333, 0.1667, 0.4319], ["N", 0.5, 0.5, 0.4319], ["N", 0.6667, 0.8333, 0.4319], ["N", 0.5, 0.0, 0.4319], ["N", 0.6667, 0.3333, 0.4319], ["N", 0.8333, 0.6667, 0.4319], ["N", 0.8333, 0.1667, 0.4319], ["Ga", 0.0, 0.5, 0.3888], ["Ga", 0.1667, 0.8333, 0.3888], ["Ga", 0.0, 0.0, 0.3888], ["Ga", 0.1667, 0.3333, 0.3888], ["Ga", 0.3333, 0.6667, 0.3888], ["Ga", 0.3333, 0.1667, 0.3888], ["Ga", 0.5, 0.5, 0.3888], ["Ga", 0.6667, 0.8333, 0.3888], ["Ga", 0.5, 0.0, 0.3888], ["Ga", 0.6667, 0.3333, 0.3888], ["Ga", 0.8333, 0.6667, 0.3888], ["Ga", 0.8333, 0.1667, 0.3888], ["N", 0.1667, 0.6667, 0.3747], ["N", 0.3333, 1.0, 0.3747], ["N", 0.1667, 0.1667, 0.3747], ["N", 0.3333, 0.5, 0.3747], ["N", 0.5, 0.8333, 0.3747], ["N", 0.5, 0.3333, 0.3747], ["N", 0.6667, 0.6667, 0.3747], ["N", 0.8333, 1.0, 0.3747], ["N", 0.6667, 0.1667, 0.3747], ["N", 0.8333, 0.5, 0.3747], ["N", 0.0, 0.8333, 0.3747], ["N", 1.0, 0.3333, 0.3747], ["H", 0.3333, 1.0, 0.3523], ["H", 0.1667, 0.1667, 0.3523], ["H", 0.3333, 0.5, 0.3523], ["H", 0.5, 0.8333, 0.3523], ["H", 0.6667, 0.6667, 0.3523], ["H", 0.6667, 0.1667, 0.3523], ["H", 0.8333, 0.5, 0.3523], ["H", 0.0, 0.8333, 0.3523], ["H", 1.0, 0.3333, 0.3523], ["Ga", 0.9969, 0.4996, 0.9986], ["Ga", 0.1643, 0.8345, 0.0001], ["Ga", 0.0009, 1.0, 0.9977], ["Ga", 0.1599, 0.3285, 0.9997], ["Ga", 0.3308, 0.6624, 0.9998], ["Ga", 0.3339, 0.1645, 0.9992], ["Ga", 0.5005, 0.5015, 0.0024], ["Ga", 0.6627, 0.8342, 0.9996], ["Ga", 0.4925, 0.9922, 0.0008], ["Ga", 0.6629, 0.3321, 0.0019], ["Ga", 0.8286, 0.6666, 0.9986], ["Ga", 0.8283, 0.1667, 0.0092], ["N", 0.1629, 0.6656, 0.0136], ["N", 0.3287, 0.9979, 0.0148], ["N", 0.1652, 0.1635, 0.0134], ["N", 0.3279, 0.4945, 0.0142], ["N", 0.4965, 0.8287, 0.0146], ["N", 0.497, 0.3325, 0.015], ["N", 0.6672, 0.6705, 0.0147], ["N", 0.8336, 0.0006, 0.0133], ["N", 0.6599, 0.1622, 0.0157], ["N", 0.832, 0.5015, 0.0133], ["N", 0.9957, 0.8325, 0.0132], ["N", 0.9964, 0.3349, 0.0146], ["Ga", 0.1665, 0.667, 0.0567], ["Ga", 0.3322, 0.9998, 0.0573], ["Ga", 0.1669, 0.1659, 0.0565], ["Ga", 0.3327, 0.4996, 0.0571], ["Ga", 0.4994, 0.8323, 0.0572], ["Ga", 0.4988, 0.3328, 0.0576], ["Ga", 0.6675, 0.6672, 0.0573], ["Ga", 0.8339, 0.9976, 0.0577], ["Ga", 0.6637, 0.1659, 0.0587], ["Ga", 0.8339, 0.5012, 0.0567], ["Ga", 0.9995, 0.8331, 0.0565], ["Ga", 0.0021, 0.3362, 0.0581], ["N", 0.0, 0.5, 0.0712], ["N", 0.1667, 0.8333, 0.0712], ["N", 0.0, 0.0, 0.0712], ["N", 0.1667, 0.3333, 0.0712], ["N", 0.3333, 0.6667, 0.0712], ["N", 0.3333, 0.1667, 0.0712], ["N", 0.5, 0.5, 0.0712], ["N", 0.6667, 0.8333, 0.0712], ["N", 0.5, 0.0, 0.0712], ["N", 0.6667, 0.3333, 0.0712], ["N", 0.8333, 0.6667, 0.0712], ["N", 0.8333, 0.1667, 0.0712], ["Ga", 0.0, 0.5, 0.1143], ["Ga", 0.1667, 0.8333, 0.1143], ["Ga", 0.0, 0.0, 0.1143], ["Ga", 0.1667, 0.3333, 0.1143], ["Ga", 0.3333, 0.6667, 0.1143], ["Ga", 0.3333, 0.1667, 0.1143], ["Ga", 0.5, 0.5, 0.1143], ["Ga", 0.6667, 0.8333, 0.1143], ["Ga", 0.5, 0.0, 0.1143], ["Ga", 0.6667, 0.3333, 0.1143], ["Ga", 0.8333, 0.6667, 0.1143], ["Ga", 0.8333, 0.1667, 0.1143], ["N", 0.1667, 0.6667, 0.1284], ["N", 0.3333, 1.0, 0.1284], ["N", 0.1667, 0.1667, 0.1284], ["N", 0.3333, 0.5, 0.1284], ["N", 0.5, 0.8333, 0.1284], ["N", 0.5, 0.3333, 0.1284], ["N", 0.6667, 0.6667, 0.1284], ["N", 0.8333, 1.0, 0.1284], ["N", 0.6667, 0.1667, 0.1284], ["N", 0.8333, 0.5, 0.1284], ["N", 0.0, 0.8333, 0.1284], ["N", 1.0, 0.3333, 0.1284], ["Ga", 0.1667, 0.6667, 0.1714], ["Ga", 0.3333, 1.0, 0.1714], ["Ga", 0.1667, 0.1667, 0.1714], ["Ga", 0.3333, 0.5, 0.1714], ["Ga", 0.5, 0.8333, 0.1714], ["Ga", 0.5, 0.3333, 0.1714], ["Ga", 0.6667, 0.6667, 0.1714], ["Ga", 0.8333, 1.0, 0.1714], ["Ga", 0.6667, 0.1667, 0.1714], ["Ga", 0.8333, 0.5, 0.1714], ["Ga", 0.0, 0.8333, 0.1714], ["Ga", 1.0, 0.3333, 0.1714], ["N", 0.0, 0.5, 0.1855], ["N", 0.1667, 0.8333, 0.1855], ["N", 0.0, 0.0, 0.1855], ["N", 0.1667, 0.3333, 0.1855], ["N", 0.3333, 0.6667, 0.1855], ["N", 0.3333, 0.1667, 0.1855], ["N", 0.5, 0.5, 0.1855], ["N", 0.6667, 0.8333, 0.1855], ["N", 0.5, 0.0, 0.1855], ["N", 0.6667, 0.3333, 0.1855], ["N", 0.8333, 0.6667, 0.1855], ["N", 0.8333, 0.1667, 0.1855], ["Ga", 0.0, 0.5, 0.2286], ["Ga", 0.1667, 0.8333, 0.2286], ["Ga", 0.0, 0.0, 0.2286], ["Ga", 0.1667, 0.3333, 0.2286], ["Ga", 0.3333, 0.6667, 0.2286], ["Ga", 0.3333, 0.1667, 0.2286], ["Ga", 0.5, 0.5, 0.2286], ["Ga", 0.6667, 0.8333, 0.2286], ["Ga", 0.5, 0.0, 0.2286], ["Ga", 0.6667, 0.3333, 0.2286], ["Ga", 0.8333, 0.6667, 0.2286], ["Ga", 0.8333, 0.1667, 0.2286], ["N", 0.1667, 0.6667, 0.2427], ["N", 0.3333, 1.0, 0.2427], ["N", 0.1667, 0.1667, 0.2427], ["N", 0.3333, 0.5, 0.2427], ["N", 0.5, 0.8333, 0.2427], ["N", 0.5, 0.3333, 0.2427], ["N", 0.6667, 0.6667, 0.2427], ["N", 0.8333, 1.0, 0.2427], ["N", 0.6667, 0.1667, 0.2427], ["N", 0.8333, 0.5, 0.2427], ["N", 0.0, 0.8333, 0.2427], ["N", 1.0, 0.3333, 0.2427], ["H", 0.3333, 1.0, 0.2651], ["H", 0.1667, 0.1667, 0.2651], ["H", 0.3333, 0.5, 0.2651], ["H", 0.5, 0.8333, 0.2651], ["H", 0.6667, 0.6667, 0.2651], ["H", 0.6667, 0.1667, 0.2651], ["H", 0.8333, 0.5, 0.2651], ["H", 0.0, 0.8333, 0.2651], ["H", 1.0, 0.3333, 0.2651], ["O", 0.3807, 0.9945, 0.7078], ["Hf", 0.3638, 0.6271, 0.8737], ["Hf", 0.6257, 0.2102, 0.8028], ["O", 0.5348, 0.3362, 0.9134], ["La", 0.6453, 0.0698, 0.8739], ["O", 0.5074, 0.5171, 0.6579], ["O", 0.0788, 0.6836, 0.7625], ["O", 0.8839, 0.0905, 0.8783], ["O", 0.6128, 0.6576, 0.7863], ["La", 0.9304, 0.1472, 0.9297], ["O", 0.2816, 0.1944, 0.8493], ["O", 0.6629, 0.3121, 0.9626], ["O", 0.6779, 0.3134, 0.6549], ["O", 0.8931, 0.7165, 0.8009], ["La", 0.7931, 0.4446, 0.9244], ["Hf", 0.5128, 0.1441, 0.937], ["O", 0.7076, 0.5252, 0.7548], ["Hf", 0.3428, 0.818, 0.6833], ["O", 0.4789, 0.5959, 0.9042], ["O", 0.4927, 0.8168, 0.7085], ["O", 0.6893, 0.1918, 0.7068], ["Hf", 0.8704, 0.06, 0.817], ["O", 0.7213, 0.2503, 0.7623], ["Hf", 0.5487, 0.6962, 0.6848], ["O", 0.1815, 0.4808, 0.8581], ["O", 0.0017, 0.9892, 0.8322], ["O", 0.666, 0.8431, 0.959], ["O", 0.0625, 0.3677, 0.7397], ["O", 0.1713, 0.8156, 0.661], ["Hf", 0.0615, 0.6922, 0.8064], ["O", 0.9951, 0.7962, 0.7115], ["La", 0.8649, 0.7723, 0.8572], ["O", 0.11, 0.0184, 0.7541], ["O", 0.0765, 0.9522, 0.8911], ["O", 0.3187, 0.5817, 0.7732], ["O", 0.2647, 0.7019, 0.8994], ["Hf", 0.3554, 0.3571, 0.6828], ["O", 0.1408, 0.2471, 0.9029], ["O", 0.7447, 0.3382, 0.8767], ["O", 0.7334, 0.8017, 0.7082], ["O", 0.5178, 0.5222, 0.9621], ["Hf", 0.6373, 0.685, 0.9361], ["Hf", 0.5366, 0.1736, 0.6798], ["O", 0.801, 0.773, 0.9076], ["Hf", 0.1658, 0.6688, 0.9389], ["O", 0.7656, 0.1646, 0.8259], ["Hf", 0.093, 0.134, 0.8663], ["La", 0.9368, 0.4029, 0.8489], ["O", 0.9528, 0.0979, 0.7122], ["O", 0.7256, 0.8671, 0.8339], ["O", 0.8433, 0.1269, 0.6578], ["O", 0.3842, 0.6922, 0.6576], ["La", 0.3313, 0.3473, 0.9339], ["O", 0.0141, 0.5061, 0.6576], ["Hf", 0.7124, 0.3716, 0.7317], ["Hf", 0.0743, 0.1859, 0.7494], ["O", 0.0061, 0.6749, 0.9127], ["La", 0.5645, 0.004, 0.7444], ["O", 0.1899, 0.6608, 0.7087], ["Hf", 0.1597, 0.5721, 0.7489], ["Hf", 0.2145, 0.438, 0.8135], ["O", 0.9887, 0.9857, 0.9567], ["Hf", 0.8507, 0.9664, 0.6788], ["La", 0.9563, 0.3194, 0.6892], ["O", 0.6806, 0.833, 0.654], ["O", 0.1904, 0.3376, 0.6609], ["O", 0.307, 0.6459, 0.9602], ["O", 0.4832, 0.9927, 0.6563], ["O", 0.1433, 0.8218, 0.9585], ["O", 0.6705, 0.5628, 0.8449], ["O", 0.4552, 0.8093, 0.8524], ["O", 0.246, 0.2516, 0.7197], ["O", 0.5885, 0.9222, 0.7884], ["Hf", 0.6975, 0.5327, 0.8027], ["O", 0.9023, 0.0593, 0.7746], ["O", 0.5277, 0.3176, 0.7101], ["La", 0.1784, 0.012, 0.7028], ["O", 0.4353, 0.0418, 0.8983], ["O", 0.1244, 0.2962, 0.9606], ["O", 0.0147, 0.9852, 0.6586], ["O", 0.357, 0.1721, 0.9589], ["La", 0.25, 0.8801, 0.8701], ["La", 0.2764, 0.0973, 0.7992], ["O", 0.999, 0.4981, 0.9571], ["O", 0.2141, 0.8752, 0.8184], ["O", 0.0903, 0.5157, 0.8035], ["O", 0.8925, 0.4843, 0.7115], ["O", 0.4748, 0.9872, 0.9617], ["O", 0.4542, 0.0846, 0.7768], ["O", 0.3578, 0.1877, 0.6613], ["O", 0.4066, 0.5625, 0.8309], ["O", 0.7845, 0.4158, 0.8124], ["O", 0.8147, 0.6726, 0.957], ["Hf", 0.5472, 0.7625, 0.8126], ["O", 0.7179, 0.17, 0.9223], ["La", 0.4429, 0.4594, 0.7563], ["La", 0.8727, 0.8004, 0.7514], ["La", 0.5244, 0.328, 0.863], ["O", 0.0497, 0.2471, 0.8304], ["O", 0.0139, 0.6544, 0.8498], ["O", 0.5198, 0.3387, 0.7999], ["O", 0.4267, 0.5279, 0.7105], ["Hf", 0.9887, 0.6502, 0.6828], ["Hf", 0.986, 0.8337, 0.9302], ["O", 0.8533, 0.6564, 0.6574], ["O", 0.2259, 0.299, 0.7828], ["O", 0.5066, 0.1286, 0.8395]]}, "structure_after_r2scan": {"lattice_angstrom": [[9.567, 5.524, 0.0], [-9.567, 5.524, 0.0], [0.0, 0.0, 45.445]], "sites_fractional": [["Ga", 0.0041, 0.5023, 0.6174], ["Ga", 0.1696, 0.8334, 0.6184], ["Ga", 0.008, 0.9996, 0.617], ["Ga", 0.1719, 0.336, 0.6197], ["Ga", 0.3412, 0.6689, 0.6175], ["Ga", 0.3387, 0.171, 0.6184], ["Ga", 0.5067, 0.5051, 0.6171], ["Ga", 0.6713, 0.8346, 0.6135], ["Ga", 0.5033, 0.0002, 0.6159], ["Ga", 0.6749, 0.3354, 0.6154], ["Ga", 0.8363, 0.6655, 0.6173], ["Ga", 0.835, 0.1612, 0.6171], ["N", 0.1737, 0.6692, 0.6039], ["N", 0.3341, 0.0024, 0.6039], ["N", 0.1725, 0.17, 0.6043], ["N", 0.3365, 0.5009, 0.6036], ["N", 0.5037, 0.8352, 0.6019], ["N", 0.5045, 0.336, 0.6036], ["N", 0.6718, 0.6669, 0.6022], ["N", 0.8419, 0.0004, 0.6021], ["N", 0.6712, 0.1643, 0.6024], ["N", 0.8393, 0.5018, 0.6022], ["N", 0.005, 0.8326, 0.6033], ["N", 0.0034, 0.3327, 0.6048], ["Ga", 0.1677, 0.6673, 0.5608], ["Ga", 0.3327, 0.0003, 0.5607], ["Ga", 0.1677, 0.1676, 0.5609], ["Ga", 0.3333, 0.5, 0.5607], ["Ga", 0.4997, 0.8334, 0.5596], ["Ga", 0.5002, 0.3336, 0.5605], ["Ga", 0.6674, 0.6659, 0.5598], ["Ga", 0.8351, 0.0007, 0.5597], ["Ga", 0.6674, 0.1661, 0.5599], ["Ga", 0.8344, 0.5006, 0.56], ["Ga", 0.0006, 0.8331, 0.5605], ["Ga", 0.0008, 0.3334, 0.5611], ["N", 0.0, 0.5, 0.5462], ["N", 0.1667, 0.8333, 0.5462], ["N", 0.0, 0.0, 0.5462], ["N", 0.1667, 0.3333, 0.5462], ["N", 0.3333, 0.6667, 0.5462], ["N", 0.3333, 0.1667, 0.5462], ["N", 0.5, 0.5, 0.5462], ["N", 0.6667, 0.8333, 0.5462], ["N", 0.5, 0.0, 0.5462], ["N", 0.6667, 0.3333, 0.5462], ["N", 0.8333, 0.6667, 0.5462], ["N", 0.8333, 0.1667, 0.5462], ["Ga", 0.0, 0.5, 0.5031], ["Ga", 0.1667, 0.8333, 0.5031], ["Ga", 0.0, 0.0, 0.5031], ["Ga", 0.1667, 0.3333, 0.5031], ["Ga", 0.3333, 0.6667, 0.5031], ["Ga", 0.3333, 0.1667, 0.5031], ["Ga", 0.5, 0.5, 0.5031], ["Ga", 0.6667, 0.8333, 0.5031], ["Ga", 0.5, 0.0, 0.5031], ["Ga", 0.6667, 0.3333, 0.5031], ["Ga", 0.8333, 0.6667, 0.5031], ["Ga", 0.8333, 0.1667, 0.5031], ["N", 0.1667, 0.6667, 0.489], ["N", 0.3333, 1.0, 0.489], ["N", 0.1667, 0.1667, 0.489], ["N", 0.3333, 0.5, 0.489], ["N", 0.5, 0.8333, 0.489], ["N", 0.5, 0.3333, 0.489], ["N", 0.6667, 0.6667, 0.489], ["N", 0.8333, 1.0, 0.489], ["N", 0.6667, 0.1667, 0.489], ["N", 0.8333, 0.5, 0.489], ["N", 0.0, 0.8333, 0.489], ["N", 1.0, 0.3333, 0.489], ["Ga", 0.1667, 0.6667, 0.4459], ["Ga", 0.3333, 1.0, 0.4459], ["Ga", 0.1667, 0.1667, 0.4459], ["Ga", 0.3333, 0.5, 0.4459], ["Ga", 0.5, 0.8333, 0.4459], ["Ga", 0.5, 0.3333, 0.4459], ["Ga", 0.6667, 0.6667, 0.4459], ["Ga", 0.8333, 1.0, 0.4459], ["Ga", 0.6667, 0.1667, 0.4459], ["Ga", 0.8333, 0.5, 0.4459], ["Ga", 0.0, 0.8333, 0.4459], ["Ga", 1.0, 0.3333, 0.4459], ["N", 0.0, 0.5, 0.4319], ["N", 0.1667, 0.8333, 0.4319], ["N", 0.0, 0.0, 0.4319], ["N", 0.1667, 0.3333, 0.4319], ["N", 0.3333, 0.6667, 0.4319], ["N", 0.3333, 0.1667, 0.4319], ["N", 0.5, 0.5, 0.4319], ["N", 0.6667, 0.8333, 0.4319], ["N", 0.5, 0.0, 0.4319], ["N", 0.6667, 0.3333, 0.4319], ["N", 0.8333, 0.6667, 0.4319], ["N", 0.8333, 0.1667, 0.4319], ["Ga", 0.0, 0.5, 0.3888], ["Ga", 0.1667, 0.8333, 0.3888], ["Ga", 0.0, 0.0, 0.3888], ["Ga", 0.1667, 0.3333, 0.3888], ["Ga", 0.3333, 0.6667, 0.3888], ["Ga", 0.3333, 0.1667, 0.3888], ["Ga", 0.5, 0.5, 0.3888], ["Ga", 0.6667, 0.8333, 0.3888], ["Ga", 0.5, 0.0, 0.3888], ["Ga", 0.6667, 0.3333, 0.3888], ["Ga", 0.8333, 0.6667, 0.3888], ["Ga", 0.8333, 0.1667, 0.3888], ["N", 0.1667, 0.6667, 0.3747], ["N", 0.3333, 1.0, 0.3747], ["N", 0.1667, 0.1667, 0.3747], ["N", 0.3333, 0.5, 0.3747], ["N", 0.5, 0.8333, 0.3747], ["N", 0.5, 0.3333, 0.3747], ["N", 0.6667, 0.6667, 0.3747], ["N", 0.8333, 1.0, 0.3747], ["N", 0.6667, 0.1667, 0.3747], ["N", 0.8333, 0.5, 0.3747], ["N", 0.0, 0.8333, 0.3747], ["N", 1.0, 0.3333, 0.3747], ["H", 0.3333, 1.0, 0.3523], ["H", 0.1667, 0.1667, 0.3523], ["H", 0.3333, 0.5, 0.3523], ["H", 0.5, 0.8333, 0.3523], ["H", 0.6667, 0.6667, 0.3523], ["H", 0.6667, 0.1667, 0.3523], ["H", 0.8333, 0.5, 0.3523], ["H", 0.0, 0.8333, 0.3523], ["H", 1.0, 0.3333, 0.3523], ["Ga", 0.9959, 0.5008, 0.9982], ["Ga", 0.162, 0.8356, 0.0], ["Ga", 0.9989, 0.0006, 0.9976], ["Ga", 0.1586, 0.3285, 0.9997], ["Ga", 0.3286, 0.6634, 0.9995], ["Ga", 0.3324, 0.165, 0.999], ["Ga", 0.498, 0.5016, 0.0022], ["Ga", 0.6607, 0.8343, 0.9992], ["Ga", 0.4911, 0.993, 0.0005], ["Ga", 0.662, 0.3329, 0.0019], ["Ga", 0.8262, 0.6669, 0.9984], ["Ga", 0.8276, 0.1675, 0.0089], ["N", 0.1613, 0.6668, 0.0137], ["N", 0.3275, 0.9986, 0.0147], ["N", 0.1638, 0.1633, 0.0136], ["N", 0.3262, 0.4957, 0.0142], ["N", 0.4952, 0.8296, 0.0144], ["N", 0.4959, 0.3332, 0.015], ["N", 0.665, 0.6707, 0.0146], ["N", 0.8315, 0.0005, 0.0134], ["N", 0.6589, 0.1626, 0.0156], ["N", 0.8311, 0.5025, 0.0134], ["N", 0.9934, 0.8329, 0.0133], ["N", 0.9953, 0.3361, 0.0146], ["Ga", 0.1662, 0.6672, 0.0565], ["Ga", 0.332, 0.9999, 0.0571], ["Ga", 0.1668, 0.1658, 0.0564], ["Ga", 0.3324, 0.4998, 0.0569], ["Ga", 0.4992, 0.8324, 0.0569], ["Ga", 0.4985, 0.3329, 0.0574], ["Ga", 0.6672, 0.6673, 0.0571], ["Ga", 0.8335, 0.9975, 0.0574], ["Ga", 0.6634, 0.1659, 0.0585], ["Ga", 0.834, 0.5015, 0.0565], ["Ga", 0.9991, 0.833, 0.0563], ["Ga", 0.002, 0.3364, 0.0579], ["N", 0.0, 0.5, 0.0712], ["N", 0.1667, 0.8333, 0.0712], ["N", 0.0, 0.0, 0.0712], ["N", 0.1667, 0.3333, 0.0712], ["N", 0.3333, 0.6667, 0.0712], ["N", 0.3333, 0.1667, 0.0712], ["N", 0.5, 0.5, 0.0712], ["N", 0.6667, 0.8333, 0.0712], ["N", 0.5, 0.0, 0.0712], ["N", 0.6667, 0.3333, 0.0712], ["N", 0.8333, 0.6667, 0.0712], ["N", 0.8333, 0.1667, 0.0712], ["Ga", 0.0, 0.5, 0.1143], ["Ga", 0.1667, 0.8333, 0.1143], ["Ga", 0.0, 0.0, 0.1143], ["Ga", 0.1667, 0.3333, 0.1143], ["Ga", 0.3333, 0.6667, 0.1143], ["Ga", 0.3333, 0.1667, 0.1143], ["Ga", 0.5, 0.5, 0.1143], ["Ga", 0.6667, 0.8333, 0.1143], ["Ga", 0.5, 0.0, 0.1143], ["Ga", 0.6667, 0.3333, 0.1143], ["Ga", 0.8333, 0.6667, 0.1143], ["Ga", 0.8333, 0.1667, 0.1143], ["N", 0.1667, 0.6667, 0.1284], ["N", 0.3333, 1.0, 0.1284], ["N", 0.1667, 0.1667, 0.1284], ["N", 0.3333, 0.5, 0.1284], ["N", 0.5, 0.8333, 0.1284], ["N", 0.5, 0.3333, 0.1284], ["N", 0.6667, 0.6667, 0.1284], ["N", 0.8333, 1.0, 0.1284], ["N", 0.6667, 0.1667, 0.1284], ["N", 0.8333, 0.5, 0.1284], ["N", 0.0, 0.8333, 0.1284], ["N", 1.0, 0.3333, 0.1284], ["Ga", 0.1667, 0.6667, 0.1714], ["Ga", 0.3333, 1.0, 0.1714], ["Ga", 0.1667, 0.1667, 0.1714], ["Ga", 0.3333, 0.5, 0.1714], ["Ga", 0.5, 0.8333, 0.1714], ["Ga", 0.5, 0.3333, 0.1714], ["Ga", 0.6667, 0.6667, 0.1714], ["Ga", 0.8333, 1.0, 0.1714], ["Ga", 0.6667, 0.1667, 0.1714], ["Ga", 0.8333, 0.5, 0.1714], ["Ga", 0.0, 0.8333, 0.1714], ["Ga", 1.0, 0.3333, 0.1714], ["N", 0.0, 0.5, 0.1855], ["N", 0.1667, 0.8333, 0.1855], ["N", 0.0, 0.0, 0.1855], ["N", 0.1667, 0.3333, 0.1855], ["N", 0.3333, 0.6667, 0.1855], ["N", 0.3333, 0.1667, 0.1855], ["N", 0.5, 0.5, 0.1855], ["N", 0.6667, 0.8333, 0.1855], ["N", 0.5, 0.0, 0.1855], ["N", 0.6667, 0.3333, 0.1855], ["N", 0.8333, 0.6667, 0.1855], ["N", 0.8333, 0.1667, 0.1855], ["Ga", 0.0, 0.5, 0.2286], ["Ga", 0.1667, 0.8333, 0.2286], ["Ga", 0.0, 0.0, 0.2286], ["Ga", 0.1667, 0.3333, 0.2286], ["Ga", 0.3333, 0.6667, 0.2286], ["Ga", 0.3333, 0.1667, 0.2286], ["Ga", 0.5, 0.5, 0.2286], ["Ga", 0.6667, 0.8333, 0.2286], ["Ga", 0.5, 0.0, 0.2286], ["Ga", 0.6667, 0.3333, 0.2286], ["Ga", 0.8333, 0.6667, 0.2286], ["Ga", 0.8333, 0.1667, 0.2286], ["N", 0.1667, 0.6667, 0.2427], ["N", 0.3333, 1.0, 0.2427], ["N", 0.1667, 0.1667, 0.2427], ["N", 0.3333, 0.5, 0.2427], ["N", 0.5, 0.8333, 0.2427], ["N", 0.5, 0.3333, 0.2427], ["N", 0.6667, 0.6667, 0.2427], ["N", 0.8333, 1.0, 0.2427], ["N", 0.6667, 0.1667, 0.2427], ["N", 0.8333, 0.5, 0.2427], ["N", 0.0, 0.8333, 0.2427], ["N", 1.0, 0.3333, 0.2427], ["H", 0.3333, 1.0, 0.2651], ["H", 0.1667, 0.1667, 0.2651], ["H", 0.3333, 0.5, 0.2651], ["H", 0.5, 0.8333, 0.2651], ["H", 0.6667, 0.6667, 0.2651], ["H", 0.6667, 0.1667, 0.2651], ["H", 0.8333, 0.5, 0.2651], ["H", 0.0, 0.8333, 0.2651], ["H", 1.0, 0.3333, 0.2651], ["O", 0.3786, 0.0044, 0.7073], ["Hf", 0.3566, 0.64, 0.8737], ["Hf", 0.6162, 0.2233, 0.8026], ["O", 0.5337, 0.3468, 0.9141], ["La", 0.6406, 0.0765, 0.8729], ["O", 0.5067, 0.5255, 0.6576], ["O", 0.0563, 0.6977, 0.7618], ["O", 0.8757, 0.0867, 0.8796], ["O", 0.5999, 0.6688, 0.786], ["La", 0.9208, 0.1495, 0.9296], ["O", 0.2778, 0.1983, 0.8526], ["O", 0.6623, 0.3146, 0.9628], ["O", 0.6821, 0.3159, 0.6545], ["O", 0.8799, 0.7292, 0.8012], ["La", 0.7903, 0.4533, 0.9248], ["Hf", 0.5123, 0.1493, 0.937], ["O", 0.696, 0.5328, 0.755], ["Hf", 0.3395, 0.8254, 0.6836], ["O", 0.4667, 0.5993, 0.9043], ["O", 0.4918, 0.8282, 0.7082], ["O", 0.6862, 0.2019, 0.7071], ["Hf", 0.8727, 0.0811, 0.8164], ["O", 0.7135, 0.2637, 0.7625], ["Hf", 0.5475, 0.7064, 0.685], ["O", 0.1721, 0.5086, 0.8566], ["O", 0.0036, 0.0094, 0.8312], ["O", 0.6615, 0.8427, 0.9586], ["O", 0.0512, 0.375, 0.7384], ["O", 0.1689, 0.8201, 0.6603], ["Hf", 0.0514, 0.7092, 0.806], ["O", 0.9917, 0.8095, 0.7095], ["La", 0.858, 0.7895, 0.8563], ["O", 0.1027, 0.0297, 0.7543], ["O", 0.0679, 0.9613, 0.892], ["O", 0.2967, 0.5875, 0.7718], ["O", 0.2643, 0.7192, 0.8994], ["Hf", 0.3577, 0.3667, 0.6831], ["O", 0.1331, 0.2684, 0.9019], ["O", 0.7414, 0.3486, 0.8778], ["O", 0.7315, 0.8103, 0.7081], ["O", 0.5082, 0.5231, 0.9621], ["Hf", 0.6266, 0.6828, 0.9356], ["Hf", 0.5349, 0.1808, 0.6794], ["O", 0.7917, 0.7654, 0.9075], ["Hf", 0.1633, 0.6768, 0.9386], ["O", 0.7602, 0.1782, 0.8253], ["Hf", 0.088, 0.1453, 0.8669], ["La", 0.9273, 0.42, 0.8479], ["O", 0.9531, 0.1063, 0.7112], ["O", 0.7256, 0.8892, 0.8319], ["O", 0.8403, 0.1299, 0.6574], ["O", 0.3798, 0.6989, 0.6577], ["La", 0.3245, 0.3479, 0.9331], ["O", 0.0119, 0.5129, 0.6577], ["Hf", 0.7054, 0.3833, 0.7315], ["Hf", 0.0679, 0.1973, 0.7488], ["O", 0.0028, 0.6794, 0.9128], ["La", 0.5539, 0.0153, 0.7444], ["O", 0.1842, 0.6745, 0.7096], ["Hf", 0.1346, 0.578, 0.7492], ["Hf", 0.2035, 0.4564, 0.8128], ["O", 0.9812, 0.9849, 0.9569], ["Hf", 0.8509, 0.972, 0.6785], ["La", 0.9434, 0.3226, 0.689], ["O", 0.6809, 0.8382, 0.6536], ["O", 0.1917, 0.3421, 0.6606], ["O", 0.3039, 0.6538, 0.9601], ["O", 0.4811, 0.999, 0.6561], ["O", 0.1388, 0.8263, 0.9588], ["O", 0.6586, 0.5798, 0.8448], ["O", 0.4588, 0.8246, 0.8538], ["O", 0.2452, 0.2658, 0.7203], ["O", 0.5585, 0.9239, 0.7886], ["Hf", 0.6831, 0.5461, 0.8028], ["O", 0.8948, 0.0787, 0.7741], ["O", 0.5253, 0.328, 0.7083], ["La", 0.1774, 0.0252, 0.7031], ["O", 0.4337, 0.0539, 0.8981], ["O", 0.122, 0.2957, 0.9609], ["O", 0.0145, 0.9908, 0.6581], ["O", 0.3544, 0.1743, 0.9588], ["La", 0.2482, 0.9001, 0.8694], ["La", 0.2694, 0.1143, 0.8], ["O", 0.9975, 0.5031, 0.957], ["O", 0.2083, 0.8889, 0.8179], ["O", 0.0744, 0.5297, 0.8016], ["O", 0.8894, 0.4962, 0.7123], ["O", 0.4744, 0.9914, 0.9615], ["O", 0.4455, 0.103, 0.7758], ["O", 0.3581, 0.1952, 0.6608], ["O", 0.3945, 0.5769, 0.8301], ["O", 0.7679, 0.4265, 0.8134], ["O", 0.8077, 0.6707, 0.9572], ["Hf", 0.5418, 0.7772, 0.8133], ["O", 0.7141, 0.1716, 0.9221], ["La", 0.4283, 0.4713, 0.7565], ["La", 0.8714, 0.8059, 0.7504], ["La", 0.5232, 0.3409, 0.8634], ["O", 0.0462, 0.2659, 0.832], ["O", 0.001, 0.6709, 0.849], ["O", 0.5062, 0.3506, 0.8009], ["O", 0.4281, 0.5379, 0.71], ["Hf", 0.987, 0.6593, 0.6826], ["Hf", 0.9776, 0.8348, 0.9299], ["O", 0.8493, 0.6597, 0.6569], ["O", 0.2127, 0.3102, 0.7832], ["O", 0.4988, 0.1378, 0.8393]]}, "definitions": "The barrier for holes is the channel's valence edge less the insulator's, and that for electrons is the insulator's conduction edge less the channel's. By our own rule, the glass's valence edge passes over one filled level for every 20 anions, which in oxides usually puts it 0.2 to 0.7 eV under the highest, and with nitrogen can put it further. Its conduction edge passes over up to as many empty levels that are spread over fewer than ten atoms.", "run_times": ["r²SCAN and HSE06 on the channel's crystal (4 atoms): 11 s on 16 vCPUs (Intel Xeon).", "melt, quench and vibrations of the glass with PET-MAD, 6 runs (98 atoms): 1,473 to 1,861 s each on 4 vCPUs (AMD EPYC).", "r²SCAN relaxation of the glass in the DFT code, 6 runs (98 atoms): 194 to 507 s each on 16 vCPUs (AMD EPYC, Intel Xeon).", "levels of the glass in the DFT code, once with HSE06 and twice with dielectric-dependent PBE0, 6 runs (98 atoms): 481 to 1,260 s each on 16 vCPUs (AMD EPYC, Intel Xeon).", "melt and quench of the insulator on the channel with PET-MAD, 10 runs (275 atoms): 713 to 2,012 s each on 16 vCPUs (AMD EPYC, Intel Xeon).", "r²SCAN relaxation of the stack in the DFT code, 10 runs (365 atoms): 446 to 1,000 s each on 16 vCPUs (AMD EPYC, Intel Xeon)."]}